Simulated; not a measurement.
{"formula": "CrPaSi2O8", "space_group": "I-4m2", "property": "band gap and magnetic moments under pressure", "method": {"name": "r²SCAN+U (U = 1 eV on Cr), from cells of slightly less and more volume with the shape and atoms relaxed, at 0 K", "program": "dft", "known_error": "In our tests of r²SCAN on nine mostly stiff crystals without moments, the gap's dE/d ln V was on average 1.0 eV from the measured one and its dE/dP 7 meV per GPa, though a soft crystal's error per GPa can be many times that, and those tests say nothing of a magnet's slopes."}, "notes": ["The slopes leave out spin–orbit coupling, which can change them.", "The remaining notes are on the crystal's structure and ground state.", "Few compounds of Pa have been made, so a missing competing phase is likelier than usual.", "In our tests on oxides, the gap in r²SCAN with a U missed measured ones by 0.5 eV on average, and was about as often too wide as too narrow.", "r²SCAN+U can choose the wrong magnetic order, or give one to a crystal that really has none."], "caution": "Some of these results are doubtful; see the notes after them.", "structure": {"cell": {"a": 6.636, "c": 6.165}, "sites": [["Cr", "2a", 0, 0, 0], ["Pa", "2c", 0, 0.5, 0.25], ["Si", "2b", 0, 0, 0.5], ["Si", "2d", 0, 0.5, 0.75], ["O", "8i", 0.1813, 0, 0.6741], ["O", "8i", 0.3105, 0, 0.0767]], "relaxed_in": "r²SCAN+U (U = 1 eV on Cr)", "starting_structure": "a calculated one from the Alexandria database"}, "values": {"gap_slope_with_pressure_meV_per_GPa": null, "gap_slope_with_log_volume_eV": null, "least_direct_gap_slope_with_log_volume_eV": null, "log_moment_slope_with_log_volume": 0.21, "hydrostatic_bulk_modulus_GPa": 200}, "ground_state": {"method": "r²SCAN+U", "program": "dft", "energy_above_hull_meV_per_atom": 205, "band_gap_eV": 1.69, "band_gap_with_spin_orbit_eV": 1.67, "magnetic_order": "antiferromagnetic"}, "notes_on_the_results": {"notes": ["With 2% less and more volume (steps of 0.02 in ln V), and the shape and atoms relaxed, in the same magnetic order, the pressure changes by +4.20 and −3.81 GPa, which is a bulk modulus of 200 GPa. Each 1% of volume changes a by 0.38% and c by 0.25%.", "The r²SCAN+U gap changes by +92 meV when squeezed and by −104 meV when stretched. Those make no single slope. The squeezed side alone gives a dE/d ln V of −4.60 eV and the stretched side −5.20, and neither counts as a result.", "The least direct gap changes by +79 meV when squeezed and by −91 meV when stretched. Those make no single slope. The squeezed side alone gives a dE/d ln V of −3.96 eV and the stretched side −4.53, and neither counts as a result.", "The integral of the spin density's size, which is 0.26 μB per atom, changes by −0.39% when squeezed and by +0.45% when stretched, so d ln m/d ln V is 0.21.", "A small strain leads to a lower energy, so the structure may be unstable, and these results are for it with its symmetry kept."]}, "run_times": {"this_property": ["r²SCAN+U relaxation in a fixed cell, 5 runs (24 atoms, 128 k-points, spin-polarised): from 25 s (1 step) to 2.3 min (5 steps) on 16 vCPUs (Intel Xeon), summing to 6.6 min.", "r²SCAN+U single point with band energies, 3 runs (24 atoms, 128 k-points, spin-polarised): from 67 s to 71 s (both of those: bands at 31 k-points) on 16 vCPUs (Intel Xeon), summing to 3.5 min.", "Together these used 2.7 vCPU-hours."]}}